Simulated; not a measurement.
{"formula": "Sc2(CN2)3", "space_group": "R-3c", "property": "point defect", "of": {"defect": "interstitial Sc"}, "method": {"name": "r²SCAN supercell at one k-point, searched from several starting structures in PBEsol, relaxed in VASP, given its energies by single points in our DFT code, corrected for its size, and set against HSE06's band edges", "program": "VASP 6.6.1 for the supercells' structures, with our DFT code for their energies, our DFT code for the band edges and the permittivity, and pydefect 0.10.1 for the correction", "known_error": "This sort of defect wasn't checked systematically, but donors' levels deeper than 0.1 eV were 0.4 eV from measured ones on average, and anion vacancies' 0.6 eV; formation energies were 0.5 eV off for Schottky and Frenkel pairs, nearly all in halides, and a like calculation of neutral oxygen vacancies was 0.8 eV off. All those tests but the oxygen vacancies' had VASP's energies for the supercells, and not our DFT code's. The cells weren't relaxed again in our DFT code, which would usually change the energies only slightly. A capture's relaxation and emission peak are more sensitive to that."}, "notes": ["Charges from +3 to −3 were calculated, in a supercell of 66 atoms whose images lie 10.2 Å apart. There, at one mean-value k-point, away from Γ, VASP relaxed 17 defect structures with PBEsol, and then, with r²SCAN, the best at each charge that the defect held. A relaxation stops, often at its first step in the second functional, once it is predicted to gain under 4 meV more in the first or 8 meV in the second, and that gain is counted. One that runs out of steps may have up to 50 meV left. The size correction (after Kumagai and Oba) uses a static permittivity of 7.6 to 18.4 by axis.", "Where Sc has a partly filled d or f shell, its levels are less sure, since r²SCAN misplaces such a shell.", "The remaining notes are on the crystal's structure and ground state.", "The gap in r²SCAN is typically 20 to 30% too narrow, by our tests."], "caution": "Some of these results are doubtful; see the notes after them.", "structure": {"cell": {"a": 5.958, "c": 28.96}, "sites": [["Sc", "12c", 0, 0, 0.1649], ["C", "18e", 0.3026, 0, 0.25], ["N", "36f", 0.0011, 0.4021, 0.957]], "relaxed_in": "r²SCAN", "starting_structure": "a calculated one from the Materials Project"}, "values": {"host_band_gap_eV": 4.67, "stable_charges": [3, 2, 1, -1, -3], "further_charges_may_be_stable": true, "transition_levels": [{"charges": "+3/+2", "above_valence_band_eV": 2.72, "below_conduction_band_eV": 1.94}, {"charges": "+2/+1", "above_valence_band_eV": 2.85, "below_conduction_band_eV": 1.82}, {"charges": "+1/-1", "above_valence_band_eV": 3.74, "below_conduction_band_eV": 0.93}, {"charges": "-1/-3", "above_valence_band_eV": 3.82, "below_conduction_band_eV": 0.85}], "formation_energy_with_fermi_level_at_valence_band_top_eV": {"+3": -5.5, "+2": -2.77, "+1": 0.07, "0": 3.83, "-1": 7.55, "-2": 11.72, "-3": 15.19}, "formation_energy_with_fermi_level_in_mid_gap_eV": 1.5, "growth_for_these_energies": {"chemical_potentials_from_elements_at_0_K_eV": {"Sc": -4.16}, "in_equilibrium_with": ["elemental C", "solid ScN from the Materials Project"]}, "unpaired_electrons": {"+3": 0, "+2": 1, "+1": 0, "-1": 0, "-3": 0}, "capture_of_a_carrier": {"charge_before": 2, "captures": "hole", "zero_phonon_line_eV": 2.72, "relaxation_energy_eV": 0.55, "mean_phonon_energy_meV": 90, "huang_rhys_factor": null, "classical_barrier_to_nonradiative_capture_eV": null, "emission_peak_if_radiative_eV": 2.17, "emission_width_at_300_K_eV": 0.54}}, "ground_state": {"method": "r²SCAN", "program": "our DFT code", "energy_above_hull_meV_per_atom": 0, "magnetic_order": "none"}, "notes_on_the_results": {"notes": ["Aligned by the mean electrostatic potential, HSE06's valence-band top lies 0.46 eV below r²SCAN's, and its conduction-band bottom 0.50 eV above r²SCAN's, whose gap is 3.71 eV with the supercell's settings. Unless it is said below, a deep level stays put while those edges move, so its depth changes by that edge's shift.", "The formation energies and levels are from single points in our DFT code with r²SCAN, at the same k-point, on the structures that VASP relaxed: the perfect cell's and the defect's at charges of +3, +2, +1, 0, −1, −2 and −3. The elements' energies are our DFT code's too, as the chemical potentials are. The structures, the spins, the orbitals that decide which states count and the relaxation that follows a capture are VASP's. So are r²SCAN's own gap and band edges above, and the energy by which the perfect crystal traps a carrier, which therefore compares only roughly with the energies here.", "The level (+1/−1) takes more than one electron at once, but there the charge 0 lies 0.02 eV higher, so near that a negative U isn't shown. The level (−1/−3) takes more than one electron at once (negative U), and there the charge −2 lies 0.35 eV higher.", "At a charge of +3, it has 6 N at 2.26 Å. At a charge of +2, with one unpaired electron and 55% of the atoms' spin on one Sc, it has 6 N at 2.34 Å. At a charge of +1, it has 6 N at 2.20 to 2.58 Å and 1 C at 2.26 Å. At a charge of −1, it has 2 C at 2.21 to 2.26 Å and 4 N at 2.29 to 2.49 Å. At a charge of −3, it has 3 C at 2.25 Å, 3 N at 2.26 Å and 1 Sc at 2.95 Å, and one Sc atom has moved 0.9 Å towards it.", "By these energies the crystal can't form from N₂ at 1000 K and 1 bar (−1.03 eV for N), so the growth that needs the least of that gas is taken, whether or not it is the best. From its element at 0 K, whatever else that would form, it costs 4.16 eV less.", "At a charge of +2 the defect can capture a hole from the valence-band top, which frees 2.72 eV. The atoms then move, by 1.1 amu^½ Å in mass-weighted distance, and give 0.55 eV to phonons, so the emission peaks at 2.17 eV. Of that relaxation, 0.31 eV is the correction for the cell's size, mostly for the ions' polarisation beyond it. The motion and its forces are only those within the cell. By the forces that set off that motion, the phonons' mean energy is 90 meV. That makes the band 0.52 eV wide at half its height in the cold, and 0.54 eV at 300 K. The classical barrier to capture and the Huang–Rhys factor are too sensitive to the small forces that were left on the initial structure to be given. Any error in HSE06's gap passes into these energies. Stiff modes rule the phonons' mean energy, so a Huang–Rhys factor made from it would be a lower bound. The hole is taken from its band's edge, though by this method it first traps itself in this crystal, by 0.42 eV, which would lower the zero-phonon line by as much. In our tests in GaN, this method's emission peaks were 0.15 to 0.9 eV too low.", "With the Fermi level less than 1.83 eV above the valence-band top its energy is below zero, so it would form until it had pushed the Fermi level back.", "The size correction reaches 2.0 eV, so the energy at a charge of +3 is less sure. The charge +2 is stable by only 0.06 eV, which is within this method's error, so it may not be stable at all. Each charge's spin was chosen at a k-point that splits degenerate levels, and in PBEsol unless another came close there, so a higher one may be the true one. Only its likeliest places were calculated, so a lower one may have been missed. Only the nearest neighbours are listed, so longer bonds may be left out. HSE06 often makes so wide a gap too narrow, by a few tenths of an eV or, in the widest, by over 2 eV, so levels may lie further from one edge or both than is given, and one just inside the true gap may be missed. The edges' error also passes into the formation energies of charged states, and of those with a shallow or localised carrier."]}, "run_times": {"this_property": ["Our DFT code, r²SCAN single point, 9 runs: from 6 s (22 atoms, 32 k-points) to 37 s (67 atoms, 1 k-point, spin-polarised, charged cell) on 4 vCPUs, summing to 3.5 min.", "Our DFT code, HSE06 single point with band energies (22 atoms, 25 k-points, bands at 6 k-points): 93 s on 16 vCPUs (AMD EPYC).", "Our DFT code, r²SCAN single point with band energies (22 atoms, 64 k-points, bands at 4 k-points): 9 s on 4 vCPUs (AMD EPYC).", "Our DFT code, r²SCAN DFPT Γ-point phonons, permittivity and Born charges with their ground state (22 atoms, 32 k-points, further k-points of its own for the field's response): 82 s on 4 vCPUs (Intel Xeon 6975P-C).", "pydefect, finite-size charge corrections, 23 runs: 2 to 4 s each on 4 vCPUs (AMD EPYC), summing to 67 s.", "Its runs, timed or not, include those on the perfect crystal, and any on an element, but not those behind its hull of competing phases."]}}